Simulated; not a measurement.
{"fragment": "CH2NH", "formula": "CH3N", "face": "Al₃Ta(110)", "about": "Part of a network of reactions for the thermal atomic layer deposition of Al3Ta on itself. The slab was cut from the crystal at rev-vdW-DF2's lattice (a = 3.846, c = 8.550 Å), and is 8.1 Å thick, with its lowest 57% of atoms held and Al outermost. In rev-vdW-DF2 it had the lowest surface energy of 23 endings of 9 low-index faces that aren't polar, each in its smallest cell, at chemical potentials midway between those of the film's equilibria with its two neighbouring solids. In rev-vdW-DF2's tests of this slab with Cl, CO and an adatom, a finer k-mesh than the energies' moved an energy of adsorption by up to 0.01 eV (0.7%), a wider cell (where the site was the same) by 0.01 eV (0.6%), and more held layers by 0.04 eV (2.3%), where the percentages are of those energies' mean size.", "method": "Plane-wave PAW DFT. rev-vdW-DF2 made the structures and vibrations, from starts that learned potentials proposed, and r²SCAN+rVV10, optB88-vdW and RPBE are single points on those structures. optB88-vdW is close kin to rev-vdW-DF2, so their agreement shows little, and RPBE has no dispersion, so it binds large fragments too weakly. A star marks what is adsorbed. Each fragment is alone in its cell on a clean face, where a film that grows is crowded and rough. Energies are electronic, with no zero-point energy unless they say so. The slab is Al66Ta18, with its lowest 48 atoms held, in a cell of 1.40 nm² by 25 Å, with a dipole correction. Its k-mesh is 2×2 shifted for structures and 3×3 for energies, which are extrapolated from a Gaussian smearing of 0.2 eV. Each energy had a search for lower electronic states. rev-vdW-DF2's also tested for a magnet, and the other methods have spin only where it found one. Free molecules and solids were relaxed in rev-vdW-DF2 too, in cells and meshes of their own, and each method has one cutoff for them and the slab. Atoms count as bonded within 1.22 times the sum of their covalent radii plus 0.1 Å, and hollows of different stacking aren't told apart. Wavenumbers are with the slab held still, so by the reduced mass the stretch of a bond to one of its atoms is too low, by up to about half where that atom is much the lighter.", "search": "The learned potential PET-MAD relaxed 40 starts, which were made by docking it at random sites. It then tried 16 changes to the lowest. Another learned potential relaxed 96 more starts. DFT relaxed 2 of the proposed structures.", "known_errors": ["Against 9 binding energies of H, O and small molecules on Ru, Rh and Ir, derived from measurements, the mean absolute error was 0.33 eV (29% of the mean size) in rev-vdW-DF2, 0.49 (43%) in r²SCAN+rVV10, 0.33 (29%) in optB88-vdW and 0.29 (25%) in RPBE. In rev-vdW-DF2, all of them were too strong. RPBE's error is mostly that of NH₃ and two alkanes, which it binds too weakly or not at all. In rev-vdW-DF2, 7 differences between them of over 0.2 eV (0.61 on average) were 25% off, and 100% had the right sign. So rev-vdW-DF2 missed our pass mark (0.2 eV and 25%, with differences under 50% off and 85% right in sign). Trends between faces are barely tested. No measured case had a halogen, a precursor or a large ligand, or was on Mo or a compound.", "A random 75 early fragments were searched again, about three times as hard and from another seed. In rev-vdW-DF2 that found a state over 0.1 eV lower (3% of a mean formation energy) in 6 of them, by at most 0.8 eV. The larger ones among them had had about 50 to 65 starts on PET-MAD, where later ones have 112."], "adsorption_energy_eV": {"reaction": "CH2NH(g) → CH2NH*", "rev-vdW-DF2": -1.58, "r²SCAN+rVV10": -1.67, "optB88-vdW": -1.58, "RPBE": -0.81, "range": "0.86 eV, 61% of their mean size (0.09 eV without RPBE)", "signs": "agree"}, "formation_energy_eV": {"reaction": "CH4(g) + NH3(g) → CH2NH* + 2 H2(g)", "rev-vdW-DF2": 0.83, "r²SCAN+rVV10": 1.01, "optB88-vdW": 0.76, "RPBE": 1.65, "range": "0.89 eV, 84% of their mean size (0.25 eV without RPBE)", "signs": "agree"}, "desorption": {"about": "Whole, by detailed balance with an ideal gas, assuming that every collision sticks with no barrier, on 15 sites a nm². It may react sooner. The adsorbate's atoms vibrate harmonically on a rigid slab, with imaginary modes and those under 50 cm⁻¹ raised to that, which understates the entropy of what is loosely bound.", "°C": [200, 300, 400], "rev-vdW-DF2_zero_point_change_on_adsorbing_eV": 0.07, "free_energy_of_adsorption_at_10_Pa_eV": {"rev-vdW-DF2": [-0.22, 0.05, 0.32], "r²SCAN+rVV10": [-0.32, -0.04, 0.23], "optB88-vdW": [-0.23, 0.05, 0.32], "RPBE": [0.55, 0.82, 1.1]}, "log10_rate_constant_per_s": {"rev-vdW-DF2": [1.8, 4.6, 6.5], "r²SCAN+rVV10": [0.8, 3.8, 5.8], "optB88-vdW": [1.8, 4.6, 6.5], "RPBE": [10.0, 11.4, 12.3], "range": [9.2, 7.6, 6.5], "range_without_RPBE": [1.0, 0.8, 0.7]}}, "in_rev-vdW-DF2": {"bonded": "C to 1 Ta; N to 2 Al", "bonds_to_the_slab_Å": {"C1–Ta(s)": [2.42], "N4–Al(s)": [1.94, 1.94]}, "own_bonds_Å": {"C1–H2": 1.1, "C1–H3": 1.1, "C1–N4": 1.51, "N4–H5": 1.03}, "bader_charge_e": -1.43, "bader_charges_e": {"C1": -0.12, "H2": -0.03, "H3": -0.03, "N4": -1.59, "H5": 0.34}, "work_function_eV": {"clean": 4.01, "with_it": 3.78}, "d_band_centre_of_the_bonded_atoms_when_clean_eV": 0.47, "largest_move_of_a_slab_atom_Å": 0.15, "wavenumbers_cm-1": "203 208 376 415 502 654 854 870 1049 1167 1208 1432 2881 2919 3279", "poses_and_their_eV_above_it_on_the_structures_mesh": [["C to 1 Ta; N to 2 Al", 0.0], ["C to 1 Al; N to 1 Al and 1 Ta", 0.11]], "structure_Å": "C1 0.00 0.00 1.21; H2 -0.88 0.41 1.73; H3 0.88 0.41 1.73; N4 0.00 -1.51 1.30; H5 0.00 -1.90 2.26; Ta(s) 0.00 0.49 -1.16; Al(s) 1.45 -1.79 0.04; Al(s) -1.45 -1.80 0.05"}, "run_times": ["a search for a fragment's poses with the learned potential PET-MAD (89 atoms): 145 s on 16 vCPUs (AMD EPYC).", "relaxations with a learned potential, and not DFT (89 atoms): 10 s on one shared H100.", "rev-vdW-DF2 relaxation of a slab, 3 runs (84 to 89 atoms): 35 to 116 s each on 16 vCPUs (AMD EPYC, Intel Xeon).", "rev-vdW-DF2 single point on a slab, with a search for lower electronic states, 3 runs (84 to 89 atoms): 18 to 241 s each on 16 vCPUs (AMD EPYC).", "r²SCAN+rVV10 single point on a slab, with a search for lower electronic states, 2 runs (84 to 89 atoms): 123 to 126 s each on 16 vCPUs (AMD EPYC).", "optB88-vdW single point on a slab, with a search for lower electronic states, 2 runs (84 to 89 atoms): 29 to 43 s each on 16 vCPUs (AMD EPYC).", "RPBE single point on a slab, with a search for lower electronic states, 2 runs (84 to 89 atoms): 28 to 59 s each on 16 vCPUs (AMD EPYC, Intel Xeon).", "rev-vdW-DF2 force constants of an adsorbate by finite differences in the DFT code (89 atoms): 523 s on 16 vCPUs (AMD EPYC)."]}